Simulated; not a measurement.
{"formula": "Ra2NiPaO6", "space_group": "Fm-3m", "property": "magnetic ground state among collinear orders", "method": {"name": "r²SCAN+U (U = 2.4 eV on Ni)", "program": "dft", "known_error": "On oxides and halides with a U in our tests, it told rightly whether a magnet has a net moment or is an antiferromagnet in 158 of 184, missed measured ordered moments by 0.3 μB on average, and gave an order to 10 of 11 that really have none."}, "notes": ["The moments are spins alone, and a site's is that within a sphere whose radius is about 0.4 of its atom's shortest bond.", "The values with spin–orbit coupling rest on a further run, with no atom moved and the spins started along c. All the others leave it out.", "The polarisation is averaged over about 0.1 eV.", "Nearly all the compounds of Ra from which the hull is built are copies of like elements' compounds, so a missing competing phase is likelier than usual.", "Few compounds of Pa have been made, so a missing competing phase is likelier than usual."], "caution": "Some of these results are doubtful; see the notes after them.", "values": {"magnetic_order": "ferromagnetic", "kind_of_order_is_decided_in_this_method": true, "net_moment_μB_per_formula_unit": 1.0, "magnetisation_T": 0.077, "site_moments_μB": {"Ni": 1.45, "O": -0.08}, "spin_polarisation_at_fermi_level_percent": 100, "whole_band_gap_of_the_insulating_spin_eV": 3.78, "with_spin_orbit": {"sizes_of_spin_moments_μB": {"Ni": 1.47}, "net_spin_moment_μB_per_formula_unit": 1.07}, "without_it_on_the_same_k_points": {"sizes_of_spin_moments_μB": {"Ni": 1.45}, "net_spin_moment_μB_per_formula_unit": 1.0}, "list_of_orders": [{"order": "parallel spins", "energy_meV_per_magnetic_atom": 0}, {"order": "spins opposed in 2/3 of the Ni–Ni pairs at 5.98 Å", "energy_meV_per_magnetic_atom": 19.1}, {"order": "spins opposed in 1/4 of the Ni–Ni pairs at 5.98 Å", "energy_meV_per_magnetic_atom": 65}, {"order": "spins opposed in half of the Ni–Ni pairs at 5.98 Å", "energy_meV_per_magnetic_atom": 179}]}, "structure": {"cell": {"a": 8.451}, "sites": [["Ra", "8c", 0.25, 0.25, 0.25], ["Ni", "4a", 0, 0, 0], ["Pa", "4b", 0.5, 0.5, 0.5], ["O", "24e", 0.2448, 0, 0]], "relaxed_in": "r²SCAN+U (U = 2.4 eV on Ni)", "starting_structure": "a guess, made by putting other elements into another crystal's structure, with its cell estimated from like compounds, by learned potentials and a fit to DFT's volumes"}, "ground_state": {"method": "r²SCAN+U", "program": "dft", "energy_above_hull_meV_per_atom": 7}, "notes_on_the_results": {"notes": ["By their coarse meshes of k-points, the list's energies can be several meV off.", "This is the lowest state found from nine collinear starts. The list's distances and energies, per Ni, are from rougher runs with fewer k-points, on the structure relaxed from parallel spins. With the full k-points, and relaxed only where that promised a gain, the best other state lies 8.9 meV per Ni higher. The list leaves out the state without moments, which lies at +1115.", "The electrons with a U may settle in several states, and this is the lowest that a search found in this cell.", "It is a half-metal, with its gap in the minority spin.", "The crystal comes out as a metal with its U, which suits insulators: a U favours moments, and an order of charges or orbitals that would open a gap can be missed."]}}